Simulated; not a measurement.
{"formula": "CaBiSe2F", "space_group": "P4/nmm", "property": "band gap under pressure", "method": {"name": "r²SCAN+rVV10, from cells of slightly less and more volume with the shape and atoms relaxed, at 0 K", "program": "dft", "known_error": "In our tests of r²SCAN on nine mostly stiff crystals without moments, the gap's dE/d ln V was on average 1.0 eV from the measured one and its dE/dP 7 meV per GPa, though a soft crystal's error per GPa can be many times that."}, "notes": ["Its molecules, chains or layers are only weakly bound to one another, so the modulus, and any slope per GPa, is rough.", "The remaining notes are on the crystal's structure and ground state.", "The ground state's two gaps alone don't show whether spin–orbit coupling has inverted the bands.", "Without spin–orbit coupling, the gap in r²SCAN+rVV10 of a compound of Pb, Bi or Po can be far wider than the real one, as it is in PbTe and Bi₂Te₃.", "With spin–orbit coupling a gap in r²SCAN+rVV10 is usually too narrow, unless the bands are inverted, so it needn't be nearer the real one than the gap without."], "caution": "Some of these results are doubtful; see the notes after them.", "values": {"gap_slope_with_pressure_meV_per_GPa": -33.0, "gap_slope_with_log_volume_eV": 1.83, "least_direct_gap_slope_with_log_volume_eV": 1.94, "hydrostatic_bulk_modulus_GPa": 55.5}, "structure": {"origin_choice": 2, "cell": {"a": 4.04, "c": 14.39}, "sites": [["Ca", "2c", 0.25, 0.25, 0.0877], ["Bi", "2c", 0.25, 0.25, 0.64], ["Se", "2c", 0.25, 0.25, 0.398], ["Se", "2c", 0.25, 0.25, 0.8228], ["F", "2a", 0.75, 0.25, 0]], "relaxed_in": "r²SCAN+rVV10", "starting_structure": "a calculated one from the Alexandria database"}, "ground_state": {"method": "r²SCAN+rVV10", "program": "dft", "energy_above_hull_meV_per_atom": 48, "band_gap_eV": 0.84, "band_gap_with_spin_orbit_eV": 0.32, "magnetic_order": "none"}, "notes_on_the_results": {"notes": ["With 2% less and more volume (steps of 0.02 in ln V), and the shape and atoms relaxed, the pressure changes by +1.18 and −1.04 GPa, which is a bulk modulus of 55.5 GPa. Each 1% of volume changes a by 0.23% and c by 0.55%.", "The r²SCAN+rVV10 gap changes by −39 meV when squeezed and by +34 meV when stretched, so dE/d ln V is 1.83 eV and dE/dP is −33.0 meV per GPa.", "The least direct gap changes by −42 meV when squeezed and by +36 meV when stretched, so its dE/d ln V is 1.94 eV and its dE/dP is −35.0 meV per GPa.", "Spin–orbit coupling more than halves the gap in r²SCAN+rVV10, so these values, which leave it out, may be far off."]}, "run_times": {"this_property": ["r²SCAN+rVV10 relaxation in a fixed cell, 5 runs (10 atoms, 243 k-points): from 10 s (3 steps) to 16 s (5 steps) on 16 vCPUs (AMD EPYC), summing to 67 s.", "r²SCAN+rVV10 single point with band energies, 3 runs (10 atoms, 128 k-points, bands at 33 k-points): 12 to 16 s each on 4 vCPUs (AMD EPYC), summing to 40 s.", "Together these used 21 vCPU-minutes."]}}